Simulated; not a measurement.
{"formula": "Nb3AsSe3", "space_group": "P6_3/m", "property": "optical response and colour of a metal", "method": {"name": "r²SCAN", "program": "dft", "known_error": "In our tests on 21 metals, its reflectance near 633 nm missed the measured one by 4 percentage points in the median, but by 19 to 28 in copper, TiN and AuAl₂, and in an earlier test by 38 in VN."}, "notes": ["The spectrum is that of independent particles, without local fields or spin–orbit coupling. The free electrons' damping isn't calculated, but taken as 0.1 eV. The transitions between bands are smeared by 0.1 eV, and their lifetimes, which would smooth peaks and dips, are left out.", "A reflectance is a flat surface's at normal incidence, and the colour is that of its mirror reflection in daylight. They and ε are means over polarisations. The film is free-standing and has that mean ε, and the sunlight is AM1.5G. The sphere is far smaller than the wavelength, and a value for a range is a mean over photon energy. The dip is the lowest clear local minimum from 390 to 750 nm, and its place is only rough.", "The lowest plasmon is taken as the first energy at which ε₁ rises through zero with an ε₂ under 2, or under 5 if that zero is sharp. The strongest peak of energy loss can lie far higher. Over 8 eV ε₁ often grazes zero, so the plasmon can be many eV wide, and another zero could have counted. Its energy hasn't been tested against measurement."], "values": {"unscreened_plasma_energy_of_free_electrons_eV": 1.87, "least_unscreened_plasma_energy_over_polarisations_eV": 1.46, "polarisation_of_plasmon_and_onset": "along c", "lowest_plasmon_eV": 20.24, "interband_onset_eV": null, "reflectance_percent": {"450 nm": 39, "550 nm": 40, "633 nm": 43, "650 nm": 45}, "permittivity_at_633_nm": {"ε1": 2.9, "ε2": 12}, "dip_in_reflectance": {"wavelength_nm": 390, "reflectance_percent": 31}, "interband_ε2": {"0.5 eV": 27, "0.75 eV": 21, "1 eV": 17, "1.25 eV": 16, "1.5 eV": 14, "2 eV": 11, "3 eV": 8.0, "5 eV": 9.8}, "colour_CIELAB": {"L*": 69, "a*": 0, "b*": 3, "C*": 3}, "sunlight_absorbed_by_an_opaque_piece_percent": 57, "daylight_through_a_10_nm_film_percent": 36, "width_of_hyperbolic_range_eV": 0.0, "absorption_of_a_small_sphere_in_water_um2_per_um3": {"400 to 700 nm": 15, "700 to 1350 nm": 5.8}, "mean_interband_ε2_from_800_to_2500_nm": 18}, "structure": {"cell": {"a": 9.965, "c": 3.543}, "sites": [["Nb", "6h", 0.4924, 0.1179, 0.25], ["As", "2c", "1/3", "2/3", 0.25], ["Se", "6h", 0.3391, 0.2855, 0.25]], "relaxed_in": "r²SCAN", "starting_structure": "a calculated one, made by putting other elements into a structure from the Materials Project or the Crystallography Open Database and relaxing it with the learned potential PET-OMat"}, "ground_state": {"method": "r²SCAN", "program": "dft", "energy_above_hull_meV_per_atom": 3, "magnetic_order": "none"}, "notes_on_the_results": {"notes": ["The free electrons' plasma energy is 1.87 eV (1.5 across c and 2.5 along c). The plasmon is given for light polarised along c, where the crystal conducts best. That polarisation's ε₁ first rises through zero at 0.72 eV, but with an ε₂ of 15 that is too damped to count as a plasmon. The lowest zero that is sharp, or has little loss, is the plasmon at 20.24 eV.", "Up to 8 eV, the mean ε₂ of the transitions between bands has a local peak of 11 at 3.7 eV. For light polarised along c, the ε₂ of the transitions between bands is already over 1 at 0.3 eV, the lowest energy that is looked at, so no onset is given. A clear window, in which it stays under 1 just above the plasmon, is looked for only where the plasmon lies under 5 eV.", "At 633 nm, by axis, ε is 0.47 + 14i across c and 7.9 + 9.4i along c. Depending on the polarisation, it reflects 47% across c and 35% along c, a contrast of 12 points.", "Between 0.5 and 5 eV, a small sphere of it in water absorbs with its most prominent peak at 2.92 eV, where its cross-section for each volume is 23 μm² per μm³ and ε is 2.1 + 7.6i for the polarisation that absorbs most. By 5 eV that cross-section has risen further, to 38. The sphere's plasmon needs ε₁ near −3.5 and a small ε₂.", "From 4.28 eV to 5.88 eV, ε₁ is negative for one polarisation and positive for another, and that is the widest of several such stretches. But to count as hyperbolic it has to be larger in size than ε₂ in both, and no such range is 0.05 eV wide. Within that stretch it comes nearest at 5.31 eV, where ε is 4.3 + 9.0i across c and −2.9 + 6.1i along c."]}, "run_times": {"this_property": ["r²SCAN single point with independent-particle optics (14 atoms, 300 k-points, 221 bands, k·p interpolation between the k-points): 1.9 min on 4 vCPUs (AMD EPYC)."]}}